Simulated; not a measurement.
{"formula": "VSb3(PO4)4", "space_group": "Pm", "property": "band gap and magnetic moments under pressure", "method": {"name": "r²SCAN+U (U = 1 eV on V), from cells of slightly less and more volume with the shape and atoms relaxed, at 0 K", "program": "dft", "known_error": "In our tests of r²SCAN on nine mostly stiff crystals without moments, the gap's dE/d ln V was on average 1.0 eV from the measured one and its dE/dP 7 meV per GPa, though a soft crystal's error per GPa can be many times that, and those tests say nothing of a magnet's slopes."}, "notes": ["The slopes leave out spin–orbit coupling, which can change them.", "The remaining notes are on the crystal's structure and ground state.", "In our tests on oxides, the gap in r²SCAN with a U missed measured ones by 0.5 eV on average, and was about as often too wide as too narrow.", "r²SCAN+U can choose the wrong magnetic order, or give one to a crystal that really has none."], "caution": "Some of these results are doubtful; see the notes after them.", "values": {"gap_slope_with_pressure_meV_per_GPa": null, "gap_slope_with_log_volume_eV": null, "least_direct_gap_slope_with_log_volume_eV": null, "log_moment_slope_with_log_volume": 0.11, "hydrostatic_bulk_modulus_GPa": 37.1}, "structure": {"cell": {"a": 4.961, "b": 6.55, "c": 9.985, "beta": 97.23}, "sites": [["V", "1a", 0.1024, 0, -0.009], ["Sb", "1a", 0.1972, 0, 0.4343], ["Sb", "1b", 0.6884, 0.5, 0.0966], ["Sb", "1b", 0.7885, 0.5, 0.5818], ["P", "1a", 0.711, 0, 0.1677], ["P", "1a", 0.7932, 0, 0.6722], ["P", "1b", 0.1305, 0.5, 0.8889], ["P", "1b", 0.1887, 0.5, 0.3622], ["O", "1a", 0.067, 0, 0.6106], ["O", "1a", 0.4039, 0, 0.1451], ["O", "1a", 0.8074, 0, 0.3192], ["O", "1a", 0.8794, 0, 0.8243], ["O", "1b", 0.1205, 0.5, 0.7338], ["O", "1b", 0.0698, 0.5, 0.2139], ["O", "1b", 0.494, 0.5, 0.3702], ["O", "1b", 0.8269, 0.5, 0.9183], ["O", "2c", 0.0762, 0.3197, 0.4422], ["O", "2c", 0.2699, 0.3046, 0.9494], ["O", "2c", 0.6273, 0.1888, 0.6245], ["O", "2c", 0.841, 0.1775, 0.0939]], "relaxed_in": "r²SCAN+U (U = 1 eV on V)", "starting_structure": "a calculated one from the Materials Project"}, "ground_state": {"method": "r²SCAN+U", "program": "dft", "energy_above_hull_meV_per_atom": 88, "band_gap_eV": 1.39, "band_gap_with_spin_orbit_eV": 1.38, "magnetic_order": "ferromagnetic", "kind_of_order_is_decided_in_this_method": false}, "notes_on_the_results": {"notes": ["With 2% less and more volume (steps of 0.02 in ln V), and the shape and atoms relaxed, in the same magnetic order, the pressure changes by +0.76 and −0.73 GPa, which is a bulk modulus of 37.1 GPa. Each 1% of volume changes a by 0.59%, b by 0.10% and c by 0.37%, and the angles too.", "The r²SCAN+U gap changes by −105 meV when squeezed and by +88 meV when stretched. Those make no single slope. The squeezed side alone gives a dE/d ln V of 5.26 eV and the stretched side 4.39, and neither counts as a result.", "The least direct gap changes by −105 meV when squeezed and by +84 meV when stretched. Those make no single slope. The squeezed side alone gives a dE/d ln V of 5.23 eV and the stretched side 4.19, and neither counts as a result.", "The integral of the spin density's size, which is 0.09 μB per atom, changes by −0.33% when squeezed and by +0.13% when stretched, so d ln m/d ln V is 0.11. The net moment doesn't change.", "A small strain leads to a lower energy, so the structure may be unstable, and these results are for it with its symmetry kept.", "The remaining notes are on the crystal's structure and ground state.", "The crystal's relaxation moved far from the starting structure.", "The magnetic order is undecided, since the lowest states are too close to rank with confidence."]}, "run_times": {"this_property": ["r²SCAN+U relaxation in a fixed cell, 9 runs (24 atoms, 120 k-points, spin-polarised): from 57 s (5 steps) to 6.0 min (8 steps) on 16 vCPUs, summing to 32 min.", "r²SCAN+U single point with band energies, 3 runs (24 atoms, 120 k-points, spin-polarised): from 21 s (bands at 50 k-points) to 74 s (bands at 59 k-points) on 16 vCPUs, summing to 2.6 min.", "Together these used 9.2 vCPU-hours."]}}